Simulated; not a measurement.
{"formula": "Sr5Ga", "space_group": "P4/mmm", "property": "relaxed structure and formation energy", "method": {"name": "r²SCAN", "program": "dft", "known_error": "On alloys and other crystals with few anions or none in our tests, it missed measured formation enthalpies by 0.05 eV per atom and volumes by 1.5% on average. Its competing phases and elements may have used any of our builds. Put on one zero, their energies agreed within 0.13 meV per atom in nine of ten, but about one magnetic run in fifty ended in another state."}, "notes": ["A learned potential took the relaxation's first steps, and DFT finished it. No distortion of lower symmetry was looked for, except any that an order of spins or orbitals brings, so the crystal may be unstable against one.", "The hull is built from a list of measured and predicted phases of these elements, in the same method. Most of those were relaxed by a learned potential and then loosely by DFT, which in a few left the potential's cell as it was.", "The states at the Fermi level are averaged over about 0.1 eV.", "A label such as Sr1 counts that element's sites, in the structure's order.", "The formation energy is relative to fcc Sr (ferromagnetic in r²SCAN, unlike the real metal; the moments lower that metal by about 8 meV per Sr atom) and α-Ga.", "Our list of phases has no other structure of this formula, so none was compared."], "caution": "Some of these results are doubtful; see the notes after them.", "values": {"formation_energy_eV_per_atom": -0.148, "energy_above_hull_meV_per_atom": 23, "cohesive_energy_eV_per_atom": 2.12, "band_gap_eV": 0.0, "states_at_fermi_level_per_eV_per_atom": 0.33, "unenhanced_sommerfeld_coefficient_mJ_per_K2_per_mol_of_atoms": 0.77, "density_g_per_cm3": 3.04, "volume_Å3_per_atom": 46.17, "magnetic_order": "antiferromagnetic", "kind_of_order_is_decided_in_this_method": true, "net_moment_μB_per_formula_unit": 0.0, "dimensions_of_bonding": 3, "is_polar": false, "nearest_neighbours_Å": {"Sr–Ga": 3.39, "Sr–Sr": 3.74}, "neighbours": {"Sr1": "12 Sr (4 at 3.99 and 8 at 4.40 Å) [cuboctahedron]", "Sr2": "4 Ga at 3.39 Å and 9 Sr (1 at 3.74, 4 at 3.99 and 4 at 4.46 Å)", "Sr3": "12 Sr (4 at 3.99, 4 at 4.40 and 4 at 4.46 Å) [cuboctahedron]", "Ga": "8 Sr at 3.39 Å [cube]"}, "shortest_distances_of_other_pairs_Å": {"Ga–Ga": 3.99}, "lowest_mixture_of_other_formulas": [{"formula": "Sr", "share_of_atoms": 0.643}, {"formula": "Sr8Ga7", "space_group": "P2_13", "share_of_atoms": 0.357, "formation_energy_eV_per_atom": -0.481, "structure_is_from": "the Materials Project"}], "energy_above_that_mixture_meV_per_atom": 23}, "structure": {"cell": {"a": 3.992, "c": 17.385}, "sites": [["Sr", "1a", 0, 0, 0], ["Sr", "2g", 0, 0, 0.3924], ["Sr", "2h", 0.5, 0.5, 0.194], ["Ga", "1d", 0.5, 0.5, 0.5]], "relaxed_in": "r²SCAN", "before_relaxation": {"source": "a calculated one from the Alexandria database", "space_group": "P4/mmm", "cell": {"a": 4.071, "c": 16.573}, "sites": [["Sr", "1a", 0, 0, 0], ["Sr", "2g", 0, 0, 0.3895], ["Sr", "2h", 0.5, 0.5, 0.1925], ["Ga", "1d", 0.5, 0.5, 0.5]]}}, "notes_on_the_results": {"notes": ["The relaxed crystal is itself among the listed phases, one from Alexandria.", "DFT often gives a metal weak moments that the real one lacks, so this one's may not be real."]}, "run_times": {"relaxation_and_ground_state": ["The learned potential PET-MAD, first guess at the structure, which DFT may not use (6 atoms): 13 s on 4 vCPUs (AMD EPYC).", "r²SCAN single point, 6 runs: from 11 s (6 atoms, 144 k-points, light settings) to 45 s (12 atoms, 72 k-points, spin-polarised, light settings) on 4 vCPUs (AMD EPYC), summing to 2.6 min.", "r²SCAN single point, 2 runs (12 atoms, 72 k-points, spin-polarised, light settings): 13 to 35 s each on 16 vCPUs (AMD EPYC).", "r²SCAN relaxation, 4 runs (spin-polarised): from 20 s (6 atoms, 288 k-points, 4 steps) to 27 s (12 atoms, 98 k-points, 5 steps) on 16 vCPUs (AMD EPYC), summing to 90 s.", "r²SCAN single point with band energies (12 atoms, 162 k-points, bands at 77 k-points, spin-polarised): 46 s on 16 vCPUs (AMD EPYC).", "Together these used 60 vCPU-minutes."]}}